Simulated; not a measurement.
{"formula": "Ge", "space_group": "Fd-3m", "property": "a dopant's or impurity's charge states, levels and formation energy", "of": {"defect": "O on Ge's site"}, "series": ["Guests on Ge's site in Ge (Fd-3m)", "O on Ge's site in different crystals"], "results": {"r²SCAN": {"method": {"name": "r²SCAN supercell at one k-point, searched from several starting structures in PBEsol, corrected for its size, and set against HSE06's band edges, with the energies of the states that are stable or nearly so from a larger supercell of 128 atoms at four k-points", "program": "VASP 6.6.1 for the supercells and the alignment of the band edges, and our DFT code for the host's permittivities, gap in HSE06 and competing phases, with our own scripts for the search, the relaxations and the size correction", "known_error": "As it's run here, against 16 measured levels of s and p elements on a site (12 in Si or Ge), this method was 0.09 eV off on average, or 7% of the gap (34% at worst), where guessing mid-gap is 31% off. That passed our mark. It gave no value for 2 more. For impurities of all sorts it missed our pass mark in Ge, since it lacked over a fifth of the levels and it often mistook the change from one guest to another: 29 levels were 24% of the gap off on average, and mostly too high. The tests of the method as it's run here weren't blind: the calculation, and our rules for which values count, were refined after results on those cases had been seen, though nothing was fitted to them. Formation energies were checked only for 8 interstitial 3d metals in Si, and were 0.43 eV (16%) from measured ones on average, and mostly too low.", "formation_energies": "They are VASP's, all raised by 0.03 eV, which is our DFT code's difference from it on single points at a charge of −1, each with its own elements. That is because VASP's PAW files here are lighter."}, "values": {"host_band_gap_in_HSE06_eV": 0.76, "stable_charges": [0, -1, -2], "further_charges_may_be_stable": true, "transition_levels": [{"charges": "0/-1", "above_valence_band_eV": 0.26, "below_conduction_band_eV": 0.5}, {"charges": "-1/-2", "above_valence_band_eV": 0.61, "below_conduction_band_eV": 0.15}], "formation_energy_with_fermi_level_at_valence_band_top_eV": {"0": 3.13, "-1": 3.38, "-2": 3.99, "-3": 5.19, "-4": 6.41}, "formation_energy_with_fermi_level_in_mid_gap_eV": 3.0, "growth_for_these_energies": {"favours_the_defect": "most", "chemical_potentials_from_elements_at_0_K_eV": {"O": -2.73, "Ge": 0.0}, "in_equilibrium_with": ["solid GeO₂ from the Materials Project"]}, "unpaired_electrons": {"0": 0, "-1": 1, "-2": 0}}, "bader_charges": {"method": "Bader's partition of r²SCAN's density in our DFT code, on VASP's structures and spins, in units of e. They are usually much smaller than formal charges.", "by_the_cell's_charge": {"0": {"guest": -1.22, "atom_that_it_replaces": 0.0, "nearest_neighbours": [{"element": "Ge", "count": 2, "mean_charge": 0.56, "in_the_perfect_crystal": 0.0}]}, "−1": {"guest": -1.27, "atom_that_it_replaces": 0.0, "nearest_neighbours": [{"element": "Ge", "count": 2, "mean_charge": 0.6, "in_the_perfect_crystal": 0.0}]}, "−2": {"guest": -1.28, "atom_that_it_replaces": 0.0, "nearest_neighbours": [{"element": "Ge", "count": 2, "mean_charge": 0.57, "in_the_perfect_crystal": 0.0}]}}}, "second_code": {"method": "Our DFT code repeated the stable states in r²SCAN as single points on VASP's structures and spins, with its own PAW files and its own energies of the elements. It then searched each for a lower electronic state, with the spin free and the atoms held. The structures, the band edges, any change in a larger supercell and any hydrogen-like estimate are taken from the first calculation, so those aren't checked.", "levels_above_valence_band": {"(0/−1)": {"VASP_eV": 0.26, "dft_eV": 0.21, "difference_as_percent_of_the_gap": -6.1}, "(−1/−2)": {"VASP_eV": 0.61, "dft_eV": 0.6, "difference_as_percent_of_the_gap": -1.1}}, "formation_energy_from_the_elements_in_mid_gap": {"VASP_eV": 0.25, "dft_eV": 0.28, "difference_as_percent": 12.6}, "search_by_charge": {"0": "It found no state more than 0.05 eV lower.", "−1": "It found no state more than 0.05 eV lower.", "−2": "It found no state more than 0.05 eV lower."}}}, "HSE06": {"method": {"name": "HSE06 supercell at one k-point, with the atoms relaxed from where r²SCAN left them after a search in PBEsol, and corrected for its size, with r²SCAN's changes of energy in a larger supercell of 128 atoms at four k-points", "program": "Our DFT code, after the semilocal runs in VASP 6.6.1, with our own scripts for the search, the relaxations and the size correction", "known_error": "As it's run here, against 18 measured levels of s and p elements on a site (13 in Si or Ge), this method was 0.08 eV off on average, or 9% of the gap (36% at worst), and mostly too high, where guessing mid-gap is 32% off. That passed our mark. For impurities of all sorts it missed our pass mark in Ge, since it lacked over a fifth of the levels and it often mistook the change from one guest to another: 30 levels were 24% of the gap off on average, and mostly too high. The tests of the method as it's run here weren't blind: the calculation, and our rules for which values count, were refined after results on those cases had been seen, though nothing was fitted to them."}, "values": {"host_band_gap_eV": 0.76, "stable_charges": [0, -1, -2], "further_charges_may_be_stable": true, "transition_levels": [{"charges": "0/-1", "above_valence_band_eV": 0.25, "below_conduction_band_eV": 0.51}, {"charges": "-1/-2", "above_valence_band_eV": 0.6, "below_conduction_band_eV": 0.16}]}}, "DD-RSH-CAM": {"method": {"name": "DD-RSH-CAM supercell at one k-point, with the atoms relaxed from where r²SCAN left them after a search in PBEsol, and corrected for its size, with r²SCAN's changes of energy in a larger supercell of 128 atoms at four k-points", "program": "Our DFT code, after the semilocal runs in VASP 6.6.1, with our own scripts for the search, the relaxations and the size correction", "known_error": "As it's run here, against 16 measured levels of s and p elements on a site (13 in Si or Ge), this method was 0.10 eV off on average, or 10% of the gap (42% at worst), and mostly too high, where guessing mid-gap is 31% off. That passed our mark. It gave no value for 2 more. For impurities of all sorts it missed our pass mark in Ge, since it lacked over a fifth of the levels and it often mistook the change from one guest to another: 30 levels were 23% of the gap off on average, and mostly too high. The tests of the method as it's run here weren't blind: the calculation, and our rules for which values count, were refined after results on those cases had been seen, though nothing was fitted to them."}, "values": {"host_band_gap_eV": 0.71, "stable_charges": [0, -1, -2], "further_charges_may_be_stable": true, "transition_levels": [{"charges": "0/-1", "above_valence_band_eV": 0.18, "below_conduction_band_eV": 0.54}, {"charges": "-1/-2", "above_valence_band_eV": 0.51, "below_conduction_band_eV": 0.2}]}}}, "formation_energy_from_the_elements_in_mid_gap": {"about": "The guest comes from its element at 0 K, and any atom that it replaces returns to its own, so no compound limits their chemical potentials. The Fermi level is in the middle of HSE06's gap, and each method has its own lowest charge there. The elements have r²SCAN's structures and magnetic orders in each method, but for weak moments and moves worth under 0.05 eV, and any change that r²SCAN found in a larger supercell is added in each. Unless it's noted otherwise, the r²SCAN and rev-vdW-DF2 values are VASP's, shifted by our DFT code's difference from it on single points in r²SCAN. The HSE06 value comes from the same code and supercells as its levels, with no dispersion forces. The rev-vdW-DF2 value comes from single points in VASP on r²SCAN's structures and spins, at each charge within 0.5 eV of the lowest in r²SCAN. HSE06's and rev-vdW-DF2's formation energies haven't been checked against measurements.", "r²SCAN": {"program": "VASP, shifted towards our DFT code", "charge": -1, "energy_eV": 0.28}, "HSE06": {"program": "our DFT code", "charge": -1, "energy_eV": 0.62, "by_charge_with_fermi_level_at_valence_band_top_eV": {"0": 0.75, "−1": 1.0, "−2": 1.61}}, "rev-vdW-DF2": {"program": "VASP, shifted towards our DFT code", "charge": -1, "energy_eV": -0.44}, "agreement": {"on_the_sign": "they disagree", "spread_eV": 1.06, "spread_as_percent_of_the_mean_size": 237}}, "explaining_quantities": {"about": "These are for the first supercell, and the charges that came out stable, except those whose energy is only an estimate. Each functional relaxes from the last one's structure, and stops once it's predicted to gain under 8 meV more (16 in r²SCAN, after its first step), so distances may be a few hundredths of an Å off its own minimum, or still the last one's. One k-point can split bonds that should be equal, by as much as 6% for a soft centre in a narrow gap, and so a splitting of that size doesn't show a real distortion. A guest's move off its site may be false too. Orbitals are Kohn–Sham ones at the supercell's one k-point, which misses the band edges, and count from that functional's own valence-band top with no correction for the cell's charge, so they aren't transition levels. The nearest atoms needn't all be bonded.", "host_band_edges_on_r²SCAN's_structure_with_the_mean_potentials_aligned": {"r²SCAN": {"valence_band_top_eV": 0.0, "conduction_band_bottom_eV": 0.39}, "HSE06": {"valence_band_top_eV": -0.14, "conduction_band_bottom_eV": 0.62}}, "host_static_permittivity_in_r²SCAN_principal_values": [17.6, 17.6, 17.6], "r²SCAN": {"moments_and_shares": "within VASP's atomic spheres", "nearest_atoms_of_the_replaced_atom_Å": {"Ge": [2.45, 2.45, 2.46, 2.46]}, "by_charge": {"0": {"nearest_atoms_Å": {"Ge": [1.92, 1.92, 2.83, 2.87]}, "largest_move_of_a_host_atom_Å": 0.29, "the_cell's_moment_μB": 0, "highest_filled_orbital": {"eV": -0.32, "percent_on_the_guest": 4}, "lowest_empty_orbital": {"eV": 0.64, "percent_on_the_guest": 4}}, "-1": {"nearest_atoms_Å": {"Ge": [1.85, 1.86, 2.86, 3.0]}, "guest_off_its_site_Å": 1.02, "largest_move_of_a_host_atom_Å": 0.35, "the_cell's_moment_μB": 1, "moment_on_the_guest_μB": 0.04, "highest_filled_orbital": {"eV": -0.04, "percent_on_the_guest": 4}, "lowest_empty_orbital": {"eV": 0.26, "percent_on_the_guest": 5}}, "-2": {"nearest_atoms_Å": {"Ge": [1.85, 1.85, 2.87, 3.11]}, "largest_move_of_a_host_atom_Å": 0.56, "the_cell's_moment_μB": 0, "highest_filled_orbital": {"eV": -0.28, "percent_on_the_guest": 1}, "lowest_empty_orbital": {"eV": 0.77, "percent_on_the_guest": 7}}}}, "HSE06": {"moments_and_shares": "Hirshfeld's and Voronoi's, in our DFT code", "nearest_atoms_of_the_replaced_atom_Å": {"Ge": [2.45, 2.45, 2.46, 2.46]}, "by_charge": {"0": {"nearest_atoms_Å": {"Ge": [1.88, 1.88, 2.85, 2.88]}, "largest_move_of_a_host_atom_Å": 0.32, "the_cell's_moment_μB": 0, "highest_filled_orbital": {"eV": -0.4, "percent_on_the_guest": 2}, "lowest_empty_orbital": {"eV": 0.91, "percent_on_the_guest": 4}}, "-1": {"nearest_atoms_Å": {"Ge": [1.84, 1.85, 2.85, 3.01]}, "guest_off_its_site_Å": 1.02, "largest_move_of_a_host_atom_Å": 0.34, "the_cell's_moment_μB": 1, "moment_on_the_guest_μB": 0.04, "highest_filled_orbital": {"eV": -0.07, "percent_on_the_guest": 4}, "lowest_empty_orbital": {"eV": 0.58, "percent_on_the_guest": 4}}, "-2": {"nearest_atoms_Å": {"Ge": [1.82, 1.82, 2.93, 3.14]}, "largest_move_of_a_host_atom_Å": 0.52, "the_cell's_moment_μB": 0, "highest_filled_orbital": {"eV": -0.36, "percent_on_the_guest": 0}, "lowest_empty_orbital": {"eV": 1.1, "percent_on_the_guest": 5}}}}, "DD-RSH-CAM": {"moments_and_shares": "Hirshfeld's and Voronoi's, in our DFT code", "nearest_atoms_of_the_replaced_atom_Å": {"Ge": [2.45, 2.45, 2.46, 2.46]}, "by_charge": {"0": {"nearest_atoms_Å": {"Ge": [1.86, 1.86, 2.81, 2.84]}, "largest_move_of_a_host_atom_Å": 0.34, "the_cell's_moment_μB": 0, "highest_filled_orbital": {"eV": -0.36, "percent_on_the_guest": 2}, "lowest_empty_orbital": {"eV": 0.81, "percent_on_the_guest": 4}}, "-1": {"nearest_atoms_Å": {"Ge": [1.82, 1.83, 2.8, 2.97]}, "guest_off_its_site_Å": 1.01, "largest_move_of_a_host_atom_Å": 0.36, "the_cell's_moment_μB": 1, "moment_on_the_guest_μB": 0.04, "highest_filled_orbital": {"eV": -0.08, "percent_on_the_guest": 3}, "lowest_empty_orbital": {"eV": 0.44, "percent_on_the_guest": 4}}, "-2": {"nearest_atoms_Å": {"Ge": [1.8, 1.8, 2.89, 3.11]}, "largest_move_of_a_host_atom_Å": 0.56, "the_cell's_moment_μB": 0, "highest_filled_orbital": {"eV": -0.32, "percent_on_the_guest": 0}, "lowest_empty_orbital": {"eV": 0.97, "percent_on_the_guest": 5}}}}}, "structure": {"host": {"relaxed_in": "r²SCAN", "relaxed_by": "our DFT code", "origin_choice": 2, "cell": {"a": 5.676}, "sites": [["Ge", "8a", 0.125, 0.125, 0.125]], "starting_structure": "a measured one from the Crystallography Open Database"}, "defect_in_r²SCAN": {"supercell_vectors_Å": [[8.515, -8.515, 0.0], [8.515, 0.0, 8.515], [0.0, -8.515, 8.515]], "the_16_nearest_atoms_from_the_guest_by_charge_Å": {"0": [["Ge", 1.24, 1.21, -0.84], ["Ge", -1.2, -1.24, -0.84], ["Ge", -1.35, 1.34, 2.09], ["Ge", 1.39, -1.39, 2.1], ["Ge", -0.03, 2.8, -2.21], ["Ge", -2.8, 0.02, -2.21], ["Ge", 0.06, -2.84, -2.21], ["Ge", 2.84, -0.06, -2.21], ["Ge", 2.75, 2.71, 0.63], ["Ge", -2.72, -2.75, 0.62], ["Ge", -2.77, 2.76, 0.67], ["Ge", 2.81, -2.81, 0.67], ["Ge", -1.43, 1.42, -3.68], ["Ge", 1.47, -1.47, -3.68], ["Ge", 0.01, 2.81, 3.5], ["Ge", -2.82, -0.02, 3.5]], "-1": [["Ge", -0.6, 1.32, 1.14], ["Ge", -0.56, -1.17, -1.34], ["Ge", 2.42, -1.09, 1.05], ["Ge", 2.39, 1.26, -1.3], ["Ge", -1.9, 0.04, 2.76], ["Ge", -1.89, -2.78, -0.07], ["Ge", -1.88, 2.93, -0.17], ["Ge", -1.87, 0.13, -2.95], ["Ge", -3.32, -1.37, 1.33], ["Ge", 1.12, -2.64, 2.61], ["Ge", 0.95, 2.81, 2.6], ["Ge", 0.99, -2.62, -2.83], ["Ge", -3.34, 1.53, -1.58], ["Ge", 1.1, 2.82, -2.85], ["Ge", -0.37, -1.35, 4.08], ["Ge", -0.38, -4.13, 1.32]], "-2": [["Ge", 1.05, -1.5, 0.28], ["Ge", -1.5, 1.05, 0.28], ["Ge", 0.8, 0.8, -2.64], ["Ge", 2.66, -0.2, 1.6], ["Ge", -0.21, 2.66, 1.6], ["Ge", -1.28, -1.27, -2.6], ["Ge", 1.21, 1.21, 2.98], ["Ge", -0.31, -3.12, 1.54], ["Ge", -3.12, -0.3, 1.53], ["Ge", 2.43, 2.43, -1.48], ["Ge", -1.7, -1.7, 2.97], ["Ge", 2.52, -2.98, -1.28], ["Ge", -2.99, 2.52, -1.28], ["Ge", 1.18, 3.95, 0.03], ["Ge", 3.95, 1.18, 0.03], ["Ge", -0.24, -0.24, 4.35]]}}}, "notes": {"on all the methods": ["Charges from +2 to −4 were calculated, in a supercell of 54 atoms whose images lie 12.0 Å apart. There, at one mean-value k-point, away from Γ, VASP relaxed 82 defect structures with PBEsol, and then, with r²SCAN, the best at each charge that the defect held. A relaxation stops, often at its first step in the second functional, once it is predicted to gain under 4 meV more in the first or 8 meV in the second (16 after its first step), and that gain is counted. One that runs out of steps may have up to 50 meV left. The size correction (after Kumagai and Oba) uses a static permittivity of 17.6. Across a direct gap of only 0.35 eV that permittivity may be too large, and so the correction too small. Of the structures in PBEsol, 48 began from random distortions, at charges of 0, −1, −2 and −3, and 13 of these came to no usable end. Where PBEsol left other forms near the best there, the lowest few were relaxed in r²SCAN too. Next, three in PBEsol began from the best structure of a nearby charge. Of the forms from PBEsol, the best with the guest on its site was also relaxed in r²SCAN, however high it lay, at 0 and −2. That stage lowered the first supercell's own state by 0.23 eV at −1. Since the first supercell's size can decide between close structures, three more of them, at charges of 0 and −2, were relaxed in r²SCAN in a larger one too. No clearly lower state came of that.", "That near the conduction-band bottom, and at so high a charge, (−1/−2) may not lie in the gap at all, given the error of the correction for the cell's size.", "At a charge of −2 the larger supercell changed the energy by far more than is usual, so the two cells may have relaxed to different structures, and the energies and levels there are less sure.", "Only the nearest neighbours are listed, so longer bonds may be left out.", "Every value leaves out spin–orbit coupling, which in r²SCAN narrows the host's gap by 0.09 eV (26%).", "The host was relaxed with its symmetry kept. On a coarser k-mesh that both codes took, VASP's gap with the supercell's PAW files differs from our DFT code's in HSE06 by −0.033 eV (−4.3%), and in DD-RSH-CAM by −0.028 eV (−4.0%).", "DD-RSH-CAM's share of exact exchange comes from the electronic permittivity in r²SCAN, and wasn't made self-consistent. Fitted to the screening in the random-phase approximation on r²SCAN's bands, its inverse range is 1.20 Å⁻¹.", "On r²SCAN's lattice Ge's conduction-band bottom lies at Γ in r²SCAN, and in HSE06 the valleys at Γ and L are level to within 0.01 eV. A shallow donor's estimate takes the mass at Γ, which is much lighter, so it is too shallow.", "The search can still miss a lower structure. In 91 settled defects of a random sample, twelve further random starting structures at each charge that they held lowered the least energy at some Fermi level by over 0.1 eV in 11, in r²SCAN's first supercell. The median of those falls was 0.4 eV (17% of the gap), and the largest 1.9 eV. Counting unstable charges too, 27 of 424 states fell by over 0.1 eV. This record's values include no such further random structures.", "At a charge of −1, the search's last stage replaced its earlier state, for a gain of under 0.5 eV. That earlier state could still be the lower in a larger supercell or a hybrid.", "To scale any error here, 0.1 eV is 13% of this crystal's gap in HSE06. The tests and other runs of ours that the methods' notes cite mostly used earlier builds of the programs."], "on r²SCAN": ["Aligned by the mean electrostatic potential, HSE06's valence-band top lies 0.14 eV below r²SCAN's, and its conduction-band bottom 0.23 eV above r²SCAN's, whose gap is 0.39 eV with the supercell's settings. Unless it is said below, a deep level stays put while those edges move, so its depth changes by that edge's shift.", "With r²SCAN, VASP also relaxed the states that are stable or nearly so in a larger supercell, of 128 atoms whose images lie 16.1 Å apart, and corrected them likewise. That changed their energies by +0.27 eV at 0, +0.07 eV at −1 and +0.73 eV at −2. In that cell they and the perfect crystal were last relaxed with four k-points in place of one, which by itself changed their energies by up to 0.38 eV. The results include those changes, while the structures and the relaxation that follows a capture are the first cell's. Any other charge takes the change of the nearest one that was repeated. Counting from the valence-band top, the first cell alone gave (0/−2) at 0.20 eV. A still larger cell might move (0/−1), (−1/−2) and the formation energy by up to as much again, either way.", "At a charge of 0, it has 2 Ge at 1.92 Å, where Ge had 4 Ge at 2.46 Å (of which 2 Ge are now 2.83 to 2.87 Å away), and lies 0.7 Å off the site. At a charge of −1, with one unpaired electron and 44% of the atoms' spin on two Ge, it has 2 Ge at 1.86 Å, where Ge had 4 Ge at 2.46 Å (of which 2 Ge are now 2.86 to 3.00 Å away), and lies 1.0 Å off the site. At a charge of −2, it has 2 Ge at 1.85 Å, where Ge had 4 Ge at 2.46 Å (of which 2 Ge are now 2.87 to 3.17 Å away), and lies 1.4 Å off the site.", "At a charge of 0 the defect can capture an electron from the conduction-band bottom, which frees 0.50 eV. The atoms then move, by 3.4 amu^½ Å in mass-weighted distance, and give 0.19 eV to phonons. By the forces that set off that motion, the phonons' mean energy is 30 meV. Any error in HSE06's gap passes into these energies. The two charges' structures weren't found in matching places and orientations, and copies that are alike in the crystal can differ in energy in this supercell at its one k-point. So the final state was relaxed again from its copy nearest the initial structure, and ended 0.22 eV higher. The forces lead towards that copy, so the relaxation and distance above are to it. In our tests of an earlier version of this method in GaN, emission peaks were 0.15 to 0.9 eV too low, or 4 to 26% of its gap. In r²SCAN a larger supercell with four k-points makes the relaxation energy 32% lower. If the defect's level is nearly degenerate, those four can hide a real Jahn–Teller distortion, and that cell's value may itself be too low. Neither cell's value is known to be right. This capture's own is the first cell's, so it and the distance, Huang–Rhys factor, barrier and emission that go with it can't be trusted. The zero-phonon line doesn't depend on it.", "By a count of its electrons it could be a donor, but no run at a positive charge gave a state that is counted. r²SCAN's valence band lies above HSE06's, and may cover a donor level. So any level near that band may be wrong, and a positive charge may be stable.", "O₂ is taken as no richer than at 1000 K and 1 bar, and all else is at 0 K.", "At a charge of −3 and −4, where it isn't stable, the last carriers may be the band's own, which only so small a cell holds near the defect. The size correction reaches 1.9 eV in the first supercell, so the energy at a charge of −4 is less sure. The level (−1/−2) lies inside r²SCAN's own conduction band, and would leave the gap if it moved with that edge to HSE06's.", "The chemical potentials rest on energies at 0 K in r²SCAN, by our DFT code, of the elements, the host and any competing phases, each relaxed within its symmetry and searched for lower magnetic states in small cells. Those phases were picked from lists of known and predicted crystals by earlier calculations and learned potentials' estimates, so one may have been missed. Unmeasured cells that seem to be only the host with a little of the guest weren't counted."], "on HSE06": ["Our DFT code then relaxed the perfect cell and five of the defect's structures in HSE06, on the same lattice. The perfect cell's atoms hardly moved. The valence-band top is the perfect cell's highest level, moved by HSE06's step from its k-point to the true top, and the gap of 0.8 eV is HSE06's by our DFT code.", "At each structure's end our DFT code searched for a lower electronic state, with the net spin free. The atoms were held in that search, so it can miss a state that is lower only once they have moved. For the states that count it found none more than 0.03 eV lower.", "With r²SCAN, VASP also relaxed the states that are stable or nearly so in a larger supercell, of 128 atoms whose images lie 16.1 Å apart, and corrected them likewise. That changed their energies by +0.27 eV at 0, +0.07 eV at −1 and +0.73 eV at −2. In that cell they and the perfect crystal were last relaxed with four k-points in place of one, which by itself changed their energies by up to 0.38 eV. HSE06 wasn't run in that cell, and its energies at those charges are given the same changes. A still larger cell might move a level by up to as much again, either way. Any other charge takes the change of the nearest one that was repeated.", "As the Fermi level rises through the gap, the defect's charge goes from 0 to −1, then −2. (0/−1) lies 0.25 eV above the valence-band top and 0.51 eV below the conduction-band bottom. (−1/−2) lies 0.60 eV above the valence-band top and 0.16 eV below the conduction-band bottom. No positive state was found to be stable in the gap.", "Counting from the valence-band top, the study from r²SCAN's energies, in the same gap, has (0/−1) at 0.26 eV; (−1/−2) at 0.61 eV.", "At a charge of 0, it has 2 Ge at 1.88 Å, where Ge had 4 Ge at 2.46 Å (of which 2 Ge are now 2.85 to 2.88 Å away), and lies 0.7 Å off the site. At a charge of −1, with one unpaired electron and 43% of the atoms' spin on two Ge, it has 2 Ge at 1.85 Å, where Ge had 4 Ge at 2.46 Å (of which 2 Ge are now 2.85 to 3.01 Å away), and lies 1.0 Å off the site. At a charge of −2, it has 2 Ge at 1.82 Å, where Ge had 4 Ge at 2.46 Å (of which 2 Ge are now 2.93 to 3.15 Å away), and lies 1.4 Å off the site.", "The defect's own relaxation in HSE06 gained 0.05 eV at 0, 0.02 eV at −1, 0.05 eV at −2, 0.04 eV at −3 and 0.04 eV at −4.", "At a charge of 0 the defect can capture an electron from the conduction-band bottom, which frees 0.51 eV. The atoms then move, by 3.1 amu^½ Å in mass-weighted distance, and give 0.18 eV to phonons. By the forces that set off that motion, the phonons' mean energy is 28 meV. Any error in HSE06's gap passes into these energies. The two charges' structures weren't found in matching places and orientations, and copies that are alike in the crystal can differ in energy in this supercell at its one k-point. So the final state was relaxed again from its copy nearest the initial structure, and ended 0.22 eV higher. The forces lead towards that copy, so the relaxation and distance above are to it. This hybrid's light, as it's calculated here, wasn't checked against measurement. In r²SCAN a larger supercell with four k-points makes the relaxation energy 32% lower. If the defect's level is nearly degenerate, those four can hide a real Jahn–Teller distortion, and that cell's value may itself be too low. Neither cell's value is known to be right. This capture's own is the first cell's, so it and the distance, Huang–Rhys factor, barrier and emission that go with it can't be trusted. The zero-phonon line doesn't depend on it.", "The study in r²SCAN has this doubt. By a count of its electrons it could be a donor, but no run at a positive charge gave a state that is counted. r²SCAN's valence band lies above HSE06's, and may cover a donor level. So any level near that band may be wrong, and a positive charge may be stable."], "on DD-RSH-CAM": ["Our DFT code then relaxed the perfect cell and five of the defect's structures in DD-RSH-CAM, on the same lattice. The perfect cell's atoms hardly moved. The valence-band top is the perfect cell's highest level, moved by DD-RSH-CAM's step from its k-point to the true top, and the gap of 0.7 eV is DD-RSH-CAM's by our DFT code. DD-RSH-CAM's share of exact exchange falls from 100% at short range to 6% at long range, which is the inverse of the crystal's electronic permittivity, and is half way between at 0.4 Å.", "At each structure's end our DFT code searched for a lower electronic state, with the net spin free. The atoms were held in that search, so it can miss a state that is lower only once they have moved. For the states that count it found none more than 0.03 eV lower.", "With r²SCAN, VASP also relaxed the states that are stable or nearly so in a larger supercell, of 128 atoms whose images lie 16.1 Å apart, and corrected them likewise. That changed their energies by +0.27 eV at 0, +0.07 eV at −1 and +0.73 eV at −2. In that cell they and the perfect crystal were last relaxed with four k-points in place of one, which by itself changed their energies by up to 0.38 eV. DD-RSH-CAM wasn't run in that cell, and its energies at those charges are given the same changes. A still larger cell might move a level by up to as much again, either way. Any other charge takes the change of the nearest one that was repeated.", "As the Fermi level rises through the gap, the defect's charge goes from 0 to −1, then −2. (0/−1) lies 0.18 eV above the valence-band top and 0.54 eV below the conduction-band bottom. (−1/−2) lies 0.51 eV above the valence-band top and 0.20 eV below the conduction-band bottom. No positive state was found to be stable in the gap.", "Counting from the valence-band top, the study from r²SCAN's energies, in HSE06's gap of 0.8 eV, has (0/−1) at 0.26 eV; (−1/−2) at 0.61 eV. That puts (0/−1) 0.50 eV and (−1/−2) 0.15 eV below HSE06's conduction-band bottom.", "At a charge of 0, it has 2 Ge at 1.86 Å, where Ge had 4 Ge at 2.46 Å (of which 2 Ge are now 2.81 to 2.84 Å away), and lies 0.7 Å off the site. At a charge of −1, with one unpaired electron and 40% of the atoms' spin on two Ge, it has 2 Ge at 1.82 Å, where Ge had 4 Ge at 2.46 Å (of which 2 Ge are now 2.80 to 2.97 Å away), and lies 1.0 Å off the site. At a charge of −2, it has 2 Ge at 1.80 Å, where Ge had 4 Ge at 2.46 Å (of which 2 Ge are now 2.89 to 3.11 Å away), and lies 1.4 Å off the site.", "At a charge of −4 it can rearrange, but the best such structure that was found misses being stable by 0.78 eV where it comes nearest: it has 2 Ge at 1.75 to 1.84 Å, where Ge had 4 Ge at 2.46 Å (of which 2 Ge are now 2.95 to 3.16 Å away), and lies 1.5 Å off the site, and 2 Ge atoms have moved 0.6 to 0.8 Å towards the defect's site.", "The defect's own relaxation in DD-RSH-CAM gained 0.10 eV at 0, 0.05 eV at −1, 0.09 eV at −2, 0.08 eV at −3 and 0.08 eV at −4.", "At a charge of −2 the defect can capture a hole from the valence-band top, which frees 0.51 eV. Its luminescence isn't settled, since with the atoms held the charge of −1 didn't stay on the defect, so these numbers are only for information. The relaxation is −0.17 eV within the cell, and −0.14 eV with the correction for its size, which would put the emission's peak at 0.65 eV.", "The study in r²SCAN has this doubt. By a count of its electrons it could be a donor, but no run at a positive charge gave a state that is counted. r²SCAN's valence band lies above HSE06's, and may cover a donor level. So any level near that band may be wrong, and a positive charge may be stable."]}, "run_times": ["HSE06 single point, with a search for lower states, in our DFT code (54 atoms): 18 s on one H100.", "HSE06 relaxation, with a search for lower states, in our DFT code, 6 runs (54 atoms): 11 to 43 s each on one H200.", "HSE06 band edges of the host in our DFT code (2 atoms): 11 s on 16 vCPUs (AMD EPYC).", "DD-RSH-CAM single point, with a search for lower states, in our DFT code (54 atoms): 24 s on one H100.", "DD-RSH-CAM relaxation, with a search for lower states, in our DFT code, 6 runs (54 atoms): 11 to 53 s each on one H200.", "DD-RSH-CAM band edges of the host in our DFT code (2 atoms): 11 s on 16 vCPUs (AMD EPYC).", "HSE06 single point, with a search for lower states, in our DFT code (54 atoms): 13 s on one H200.", "HSE06 relaxation, with a search for lower states, in our DFT code (54 atoms): 2,113 s on 8 vCPUs (Intel Xeon).", "DD-RSH-CAM single point, with a search for lower states, in our DFT code (54 atoms): 18 s on one H200.", "HSE06 single point of a reference in our DFT code, 2 runs (2 atoms): 10 to 20 s each on 8 vCPUs (AMD EPYC).", "r²SCAN single point, with a search for lower states, in our DFT code, 4 runs (54 atoms): 89 to 128 s each on 8 vCPUs (AMD EPYC).", "r²SCAN single point of a reference in our DFT code, 2 runs (2 atoms): 4 to 9 s each on 8 vCPUs (AMD EPYC)."]}